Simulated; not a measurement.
{"formula": "Rb3La2YO6", "space_group": "C2/m", "property": "Bader charges", "method": {"name": "r²SCAN, with Bader's analysis of the density", "program": "our DFT code", "known_error": "In our tests on over 100 crystals, our DFT code's and VASP's mean charges of an element differed by 0.01 e in the median, and by about 0.3 e at most, in perchlorates, where our DFT code's match a calculation with all the electrons."}, "notes": ["A Bader charge is not an oxidation state: in a salt it's usually smaller, and in an alloy it also counts how the atoms share the space.", "Our own script averages the atoms' charges, and gives any maximum of the density on a bond between two like atoms of a non-metal or metalloid to those atoms.", "The remaining notes are on the crystal's structure and ground state.", "The gap in r²SCAN is typically 20 to 30% too narrow, by our tests."], "structure": {"cell": {"a": 6.324, "b": 10.953, "c": 6.862, "beta": 107.87}, "sites": [["Rb", "2a", 0, 0, 0], ["Rb", "4g", 0, 0.3355, 0], ["La", "4h", 0, 0.1668, 0.5], ["Y", "2d", 0, 0.5, 0.5], ["O", "4i", 0.2418, 0, 0.6802], ["O", "8j", 0.2191, 0.3409, 0.6802]], "relaxed_in": "r²SCAN", "starting_structure": "a calculated one from the Alexandria database"}, "values": {"mean_charges_e": {"Rb": 0.8, "La": 2.05, "Y": 2.17, "O": -1.45}, "mean_basin_volumes_Å3": {"Rb": 24.6, "La": 19.3, "Y": 13.1, "O": 16.8}}, "ground_state": {"method": "r²SCAN", "program": "our DFT code", "energy_above_hull_meV_per_atom": 8, "magnetic_order": "none"}, "run_times": {"this_property": ["Our DFT code, r²SCAN single point with Bader charges (12 atoms, 180 k-points): 37 s on 4 vCPUs (Intel Xeon)."]}}